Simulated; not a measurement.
{"formula": "InVCl4", "space_group": "C2/c", "property": "band gap", "method": {"name": "HSE06, without phonons or spin–orbit coupling", "program": "dft", "known_error": "In our tests on 44 magnetic insulators of 3d metals, HSE06 missed the measured gap, mostly an edge of absorption, by 0.7 eV on average, and was usually too wide."}, "notes": ["The least direct gap is taken within one spin.", "HSE06's band edges were sought on its k-mesh, at points where the ground state's bands lie at or near their edges, and where its own levels pointed to a narrower gap. So a place that symmetry doesn't fix is usually taken from those bands, and is only rough.", "HSE06 can hold up moments and open a false gap in a compound that is really a metal, as many with one d electron or a mixed valence are.", "HSE06 with spin–orbit coupling isn't set up here for magnets.", "Spin–orbit coupling, which is left out, may change this gap.", "Coordinates of k are in the reciprocal axes of the conventional cell.", "The remaining notes are on the crystal's structure and ground state.", "r²SCAN+U+rVV10 can choose the wrong magnetic order, or give one to a crystal that really has none."], "caution": "The crystal's structure or ground state is in some doubt; see the notes after the results.", "values": {"band_gap_eV": 1.67, "gap_type": "indirect, but nearly direct", "valence_top_at": "near k = (0.51, 0.06, −0.22)", "conduction_bottom_at": "zone-boundary point k = (0.5, 0.5, 0)", "least_direct_gap_eV": 1.69, "least_direct_gap_at": "near k = (0.51, 0.06, −0.22)", "band_gap_with_spin_orbit_eV": null, "sizes_of_the_largest_moments_within_atomic_spheres_μB": {"V": 1.75}}, "structure": {"cell": {"a": 8.959, "b": 12.908, "c": 6.075, "beta": 116.7}, "sites": [["In", "4e", 0, 0.1476, 0.25], ["V", "4e", 0, 0.573, 0.25], ["Cl", "8f", 0.1727, 0.4448, 0.1922], ["Cl", "8f", 0.1571, 0.2959, 0.687]], "relaxed_in": "r²SCAN+U+rVV10 (U = 1 eV on V)", "starting_structure": "a calculated one from the Alexandria database"}, "ground_state": {"method": "r²SCAN+U+rVV10", "program": "dft", "energy_above_hull_meV_per_atom": 136, "band_gap_eV": 0.78, "magnetic_order": "ferromagnetic", "kind_of_order_is_decided_in_this_method": false}, "notes_on_the_results": {"notes": ["Both edges belong to the majority spin.", "The remaining notes are on the crystal's structure and ground state.", "The crystal's relaxation moved far from the starting structure.", "The magnetic order is undecided, since the lowest states are too close to rank with confidence.", "The gap depends on the order: in r²SCAN+U+rVV10 and on the same k-points, another state, with opposed spins and no net moment, has a gap that is 0.13 eV wider."]}, "run_times": {"this_property": ["HSE06 single point with band energies (12 atoms, 24 k-points, bands at 5 k-points, spin-polarised): 69 s on 16 vCPUs (Intel Xeon)."]}}